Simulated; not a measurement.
{"formula": "Zr0.938Nb0.062O2", "space_group": "P2_1/c", "property": "random alloy", "of": {"alloy": "Zr1-xNbxO2", "x": 0.062}, "method": {"name": "r²SCAN on a special quasirandom cell of 48 atoms, at 0 K and without the entropy of mixing; the gap is HSE06's without spin–orbit coupling, from that cell's highest filled level to its lowest empty one", "program": "The DFT code, and icet 4.0 for the arrangement", "known_error": "In our one test on a magnet of a 4d or 5d metal HSE06's gap was about 2 eV wider than the measured one, and in 44 magnetic insulators of 3d metals it missed by 0.7 eV on average."}, "notes": ["The gap is that of one small arrangement, whose outermost levels may lie on a few atoms, so it can differ in a larger cell.", "In our tests two codes' mixing energies differed by up to 1.3 meV per atom, which here would be 0.07 eV in the interaction parameter.", "Without a U, r²SCAN's gap in a compound with moments on an open d shell can be several times too narrow, or missing.", "HSE06 can hold up the moments of an open d shell, and open a false gap in a compound that is really a metal, or make a real gap far too wide.", "r²SCAN can choose the wrong magnetic order for an end member, or give one to a crystal that really has none.", "The cell holds a single Nb atom, so it shows an isolated impurity and no clusters.", "The distances are means over each shared site's 7 nearest atoms.", "The formation energy is relative to ω-Zr (lower in r²SCAN than its usual form), bcc Nb and O₂ molecules."], "structure": {"cell": {"a": 5.147, "b": 5.214, "c": 5.338, "beta": 99.58}, "sites": [[{"Zr": 0.938, "Nb": 0.062}, "4e", 0.2237, 0.0429, 0.2904], ["O", "4e", 0.0507, 0.7433, 0.5225], ["O", "4e", 0.4329, 0.171, 0.652]], "relaxed_in": "r²SCAN", "starting_structure": "one between the relaxed ZrO2 and NbO2, both begun in the structure of ZrO2, which is a measured one from the Crystallography Open Database"}, "values": {"band_gap_eV": 1.81, "mixing_energy_meV_per_atom": 5.5, "interaction_parameter_eV_per_shared_site": 0.282, "formation_energy_eV_per_atom": -3.674, "net_spin_moment_μB_per_atom": 0.02, "mean_sizes_of_spin_moments_in_atomic_spheres_μB": {"Nb": 0.44}, "density_g_per_cm3": 5.8, "volume_Å3_per_atom": 11.77, "volume_above_vegards_law_percent": 0.2, "mean_nearest_neighbour_distances_Å": {"Zr–O": 2.16, "Nb–O": 2.13}}, "ground_state": {"method": "r²SCAN", "program": "dft", "energy_above_hull_meV_per_atom": 9}, "notes_on_the_results": {"notes": ["Among measured and predicted phases the hull is of ZrO2 (P2_1/c) and NbO2 (I4_1/a), and lies 3 meV per atom below the end members in this structure, from which the mixing energy is taken.", "The cell's spins were started in the antiferromagnetic order that was found for NbO2. No other start was tried, so a lower state may exist, and a real alloy's spins may be disordered. The mixing energy is taken from each end member's own lowest state, which for ZrO2 has no moments.", "One atom has most of the cell's spin, so the net moment is an isolated impurity's, and tells of no order.", "The structure is the supercell's average, in ZrO2's symmetry, and the atoms lie up to 0.07 Å from its sites. A learned potential took the relaxation's first steps, and DFT finished it.", "Another structure of this formula, one built by analogy with a form of Zr₁₅VO₃₂, in space group P1, is level with the crystal, and has nearly the same volume."]}, "run_times": {"this_property": ["r²SCAN single point, 9 runs (12 atoms): from 7 s (150 k-points, light settings) to 3.1 min (80 k-points, spin-polarised) on 4 vCPUs, summing to 7.1 min.", "r²SCAN single point, 13 runs: from 14 s (24 atoms, 72 k-points, spin-polarised, light settings) to 11 min (48 atoms, 180 k-points, spin-polarised) on 16 vCPUs (AMD EPYC), summing to 17 min.", "r²SCAN relaxation (12 atoms, 72 k-points, 6 steps): 70 s on 4 vCPUs (Intel Xeon).", "r²SCAN relaxation, 3 runs: from 44 s (12 atoms, 288 k-points, 10 steps) to 17 min (48 atoms, 80 k-points, spin-polarised, 3 steps) on 16 vCPUs (AMD EPYC), summing to 22 min.", "r²SCAN single point with band energies, 6 runs: from 5 s (12 atoms, 72 k-points, bands at 148 k-points) to 23 min (48 atoms, 180 k-points, bands at 29 k-points, spin-polarised) on 16 vCPUs, summing to 51 min.", "r²SCAN single point with band energies, 2 runs (12 atoms, 72 k-points): 6 s (bands at 31 k-points) and 6 s (bands at 10 k-points) on 4 vCPUs (Intel Xeon).", "The learned potential PET-MAD, first guess at the structure, which DFT may not use (12 atoms): 16 s on 4 vCPUs (AMD EPYC).", "The learned potential PET-OMat, relaxations of the shaken end members, with the choice of their supercell (48 atoms): 42 s on 4 vCPUs (AMD EPYC).", "icet and the learned potential PET-OMat, search for a special quasirandom structure, and its relaxation to start DFT from (48 atoms): 43 s on 4 vCPUs (AMD EPYC).", "r²SCAN relaxation, unconverged (48 atoms, 80 k-points, spin-polarised, 6 steps): 34 min on 16 vCPUs (AMD EPYC).", "HSE06 single point (48 atoms, 18 k-points, spin-polarised): 11 min on 32 vCPUs (Intel Xeon).", "Together these used 40 vCPU-hours.", "Its runs, timed or not, include those on its pure end members."]}}